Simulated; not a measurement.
{"formula": "In3AlAs4", "space_group": "P-43m", "property": "a dopant's or impurity's charge states, levels and formation energy", "of": {"defect": "interstitial Si"}, "series": ["Guests between the atoms in In3AlAs4 (P-43m)", "Si between the atoms in different crystals"], "results": {"r²SCAN+rVV10": {"method": {"name": "r²SCAN+rVV10 supercell at one k-point, searched from several starting structures in PBEsol, corrected for its size, and set against HSE06's band edges, with the energies of the states that are stable or nearly so from a larger supercell of 96 atoms at four k-points", "program": "VASP 6.6.1 for the supercells and the alignment of the band edges, and our DFT code for the host's permittivities, gap in HSE06 and competing phases, with our own scripts for the search, the relaxations and the size correction", "known_error": "As it's run here, against 10 measured levels of interstitials (all in Si or Ge), this method was 0.08 eV off on average, or 7% of the gap (18% at worst), where guessing mid-gap is 27% off. Any that it didn't find in the gap (2) count as at its edge. That passed our mark. The tests of the method as it's run here weren't blind: the calculation, and our rules for which values count, were refined after results on those cases had been seen, though nothing was fitted to them. Formation energies were checked only for 8 interstitial 3d metals in Si, and were 0.43 eV (16%) from measured ones on average, and mostly too low.", "formation_energies": "They are VASP's, all lowered by 0.05 eV, which is our DFT code's difference from it on single points at a charge of +2, each with its own elements. That is because VASP's PAW files here are lighter."}, "values": {"host_band_gap_in_HSE06_eV": 1.04, "stable_charges": [4, 2, 0], "further_charges_may_be_stable": true, "transition_levels": [{"charges": "+4/+2", "above_valence_band_eV": 0.18, "below_conduction_band_eV": 0.85}, {"charges": "+2/0", "above_valence_band_eV": 0.96, "below_conduction_band_eV": 0.08}], "formation_energy_with_fermi_level_at_valence_band_top_eV": {"+4": 1.34, "+3": 1.79, "+2": 1.71, "0": 3.62, "-1": 5.29}, "formation_energy_with_fermi_level_in_mid_gap_eV": 2.74, "growth_for_these_energies": {"favours_the_defect": "most", "chemical_potentials_from_elements_at_0_K_eV": {"Si": 0.0}, "in_equilibrium_with": ["elemental Si"]}, "capture_of_a_carrier": {"check_of_the_relaxation_energy": {"method": "r²SCAN+rVV10 in VASP, on its own structures, corrected for each cell's size", "in_the_first_supercell_at_one_k_point_eV": 0.04, "in_96_atoms_with_four_k_points_eV": 0.06}, "charge_before": 4, "captures": "electron", "zero_phonon_line_eV": 0.59, "relaxation_energy_eV": 0.04, "mean_phonon_energy_meV": null, "huang_rhys_factor": null, "classical_barrier_to_nonradiative_capture_eV": null, "emission_peak_if_radiative_eV": 0.55, "emission_width_at_300_K_eV": 0.11}}, "bader_charges": {"method": "Bader's partition of r²SCAN+rVV10's density in our DFT code, on VASP's structures and spins, in units of e. They are usually much smaller than formal charges.", "by_the_cell's_charge": {"+4": {"guest": 1.18, "nearest_neighbours": [{"element": "As", "count": 4, "mean_charge": -0.98, "in_the_perfect_crystal": -1.15}]}, "+2": {"guest": 0.48, "nearest_neighbours": [{"element": "Al", "count": 2, "mean_charge": 2.07, "in_the_perfect_crystal": 2.08}, {"element": "As", "count": 4, "mean_charge": -1.09, "in_the_perfect_crystal": -1.15}]}, "0": {"guest": 0.33, "nearest_neighbours": [{"element": "In", "count": 2, "mean_charge": 0.71, "in_the_perfect_crystal": 0.84}, {"element": "As", "count": 2, "mean_charge": -1.23, "in_the_perfect_crystal": -1.15}]}}}, "second_code": {"method": "Our DFT code repeated the stable states in r²SCAN+rVV10 as single points on VASP's structures and spins, with its own PAW files and its own energies of the elements. It then searched each for a lower electronic state, with the spin free and the atoms held. The structures, the band edges, any change in a larger supercell and any hydrogen-like estimate are taken from the first calculation, so those aren't checked.", "levels_above_valence_band": {"(+4/+2)": {"VASP_eV": 0.18, "dft_eV": 0.2, "difference_as_percent_of_the_gap": 1.4}, "(+2/0)": {"VASP_eV": 0.96, "dft_eV": 0.97, "difference_as_percent_of_the_gap": 0.9}}, "formation_energy_from_the_elements_in_mid_gap": {"VASP_eV": 2.79, "dft_eV": 2.74, "difference_as_percent": -1.7}, "search_by_charge": {"+4": "It found no state more than 0.05 eV lower.", "+2": "It found no state more than 0.05 eV lower.", "0": "It found no state more than 0.05 eV lower."}}, "g0w0": {"method": "Our DFT code ran G₀W₀ from r²SCAN, without spin–orbit coupling, on the host's own cell, with a k-mesh of 3×3×3, and on the defect's closed shells, with the supercell's 48 sites and one k-point. A closed shell's quasiparticle gives the level with the atoms held, and our own code corrects that for the cell's size, taking its charge as a point. VASP's energy of the relaxation that follows is added where an electron leaves, and subtracted where one arrives. A level that takes several electrons at once is the mean of its steps. These levels weren't converged in the cell's size or checked against measurements, and a d or f level can depend strongly on the functional from which G₀W₀ starts.", "host's_gap_eV": 1.07, "levels": {"(+4/+2)": {"r²SCAN+rVV10's_level_as_percent_of_HSE06's_gap": 18, "G₀W₀'s_level_above_its_valence_band_eV": 0.15, "as_percent_of_its_gap": 14, "steps": [{"from_charge": 4, "to_charge": 3, "G₀W₀'s_level_with_the_atoms_held_eV": 0.53, "r²SCAN+rVV10's_relaxation_energy_eV": 0.04, "change_in_a_larger_supercell_eV": -0.03}, {"from_charge": 2, "to_charge": 3, "G₀W₀'s_level_with_the_atoms_held_eV": -0.39, "r²SCAN+rVV10's_relaxation_energy_eV": 0.26, "change_in_a_larger_supercell_eV": -0.02, "doubt": "The guest has a host atom's site at a charge of +3 but not at +2, so this relaxation energy includes that rearrangement."}]}, "(+2/0)": {"r²SCAN+rVV10's_level_as_percent_of_HSE06's_gap": 92, "G₀W₀'s_level_above_its_valence_band_eV": 1.01, "as_percent_of_its_gap": 94, "steps": [{"from_charge": 2, "to_charge": 1, "G₀W₀'s_level_with_the_atoms_held_eV": 1.62, "r²SCAN+rVV10's_relaxation_energy_eV": 0.33, "change_in_a_larger_supercell_eV": 0.01}, {"from_charge": 0, "to_charge": 1, "G₀W₀'s_level_with_the_atoms_held_eV": 0.31, "r²SCAN+rVV10's_relaxation_energy_eV": 0.29, "change_in_a_larger_supercell_eV": 0.11}]}}}}, "HSE06": {"method": {"name": "HSE06 supercell at one k-point, with the atoms relaxed from where r²SCAN+rVV10 left them after a search in PBEsol, and corrected for its size, with r²SCAN+rVV10's changes of energy in a larger supercell of 96 atoms at four k-points", "program": "Our DFT code, after the semilocal runs in VASP 6.6.1, with our own scripts for the search, the relaxations and the size correction", "known_error": "As it's run here, against 9 measured levels of interstitials (all in Si or Ge), this method was 0.13 eV off on average, or 12% of the gap (28% at worst), where guessing mid-gap is 26% off. Any that it didn't find in the gap (2) count as at its edge. That missed our pass mark, since it lacked over a fifth of the levels. It gave no value for 1 more. The tests of the method as it's run here weren't blind: the calculation, and our rules for which values count, were refined after results on those cases had been seen, though nothing was fitted to them."}, "values": {"host_band_gap_eV": 1.04, "stable_charges": [4, 2, 1, 0], "transition_levels": [{"charges": "+4/+2", "above_valence_band_eV": 0.2, "below_conduction_band_eV": 0.84}, {"charges": "+2/+1", "rests_on": "a hydrogen-like model with r²SCAN's band mass", "above_valence_band_eV": 1.02, "below_conduction_band_eV": 0.02, "kind": "shallow donor"}, {"charges": "+1/0", "rests_on": "a hydrogen-like model with r²SCAN's band mass", "above_valence_band_eV": 1.04, "below_conduction_band_eV": 0.0, "kind": "shallow donor"}]}}, "DD-RSH-CAM": {"method": {"name": "DD-RSH-CAM supercell at one k-point, with the atoms relaxed from where r²SCAN+rVV10 left them after a search in PBEsol, and corrected for its size, with r²SCAN+rVV10's changes of energy in a larger supercell of 96 atoms at four k-points", "program": "Our DFT code, after the semilocal runs in VASP 6.6.1, with our own scripts for the search, the relaxations and the size correction", "known_error": "As it's run here, against 9 measured levels of interstitials (all in Si or Ge), this method was 0.23 eV off on average, or 20% of the gap (54% at worst), and mostly too high, where guessing mid-gap is 26% off. Any that it didn't find in the gap (2) count as at its edge. That missed our pass mark, since it lacked over a fifth of the levels. It gave no value for 1 more. The tests of the method as it's run here weren't blind: the calculation, and our rules for which values count, were refined after results on those cases had been seen, though nothing was fitted to them."}, "values": {"host_band_gap_eV": 1.15, "stable_charges": [4, 2, 0], "further_charges_may_be_stable": true, "transition_levels": [{"charges": "+4/+2", "above_valence_band_eV": 0.21, "below_conduction_band_eV": 0.94}, {"charges": "+2/0", "above_valence_band_eV": 1.12, "below_conduction_band_eV": 0.04}]}}}, "agreement": "The functionals r²SCAN+rVV10, HSE06 and DD-RSH-CAM agree that this defect can turn positive (a donor level), but not on its charges: in r²SCAN+rVV10 and DD-RSH-CAM it is stable at a charge of +4, +2 and 0; in HSE06 at +4, +2, +1 and 0. A level counts here however deep it is, and needn't dope the crystal. Further charges may be stable in r²SCAN+rVV10 and DD-RSH-CAM. Of the levels that can be compared, (+2/0) differs most: r²SCAN+rVV10 and DD-RSH-CAM put it 92% and 97% of the way up their gaps, and differ by 5% of the gap. These results aren't independent: the hybrids start from r²SCAN+rVV10's structures and spins, or from each other's, and try no other charge, and r²SCAN+rVV10 takes HSE06's band edges.", "formation_energy_from_the_elements_in_mid_gap": {"about": "The guest comes from its element at 0 K, and any atom that it replaces returns to its own, so no compound limits their chemical potentials. The Fermi level is in the middle of HSE06's gap, and each method has its own lowest charge there. The elements have r²SCAN's structures and magnetic orders in each method, but for weak moments and moves worth under 0.05 eV, and any change that r²SCAN found in a larger supercell is added in each. Unless it's noted otherwise, the r²SCAN and rev-vdW-DF2 values are VASP's, shifted by our DFT code's difference from it on single points in r²SCAN. The HSE06 value comes from the same code and supercells as its levels, with no dispersion forces. The rev-vdW-DF2 value comes from single points in VASP on r²SCAN's structures and spins, at each charge within 0.5 eV of the lowest in r²SCAN. HSE06's and rev-vdW-DF2's formation energies haven't been checked against measurements.", "r²SCAN+rVV10": {"program": "VASP, shifted towards our DFT code", "charge": 2, "energy_eV": 2.74}, "HSE06": {"program": "our DFT code", "charge": 2, "energy_eV": 2.7, "by_charge_with_fermi_level_at_valence_band_top_eV": {"+4": 1.27, "+2": 1.66}}, "rev-vdW-DF2": {"program": "VASP, shifted towards our DFT code", "charge": 2, "energy_eV": 2.39}, "agreement": {"on_the_sign": "they agree", "spread_eV": 0.35, "spread_as_percent_of_the_mean_size": 13}}, "explaining_quantities": {"about": "These are for the first supercell, and the charges that came out stable, except those whose energy is only an estimate. Each functional relaxes from the last one's structure, and stops once it's predicted to gain under 8 meV more (16 in r²SCAN, after its first step), so distances may be a few hundredths of an Å off its own minimum, or still the last one's. One k-point can split bonds that should be equal, by as much as 6% for a soft centre in a narrow gap, and so a splitting of that size doesn't show a real distortion. A guest's move off its site may be false too. Orbitals are Kohn–Sham ones at the supercell's one k-point, which misses the band edges, and count from that functional's own valence-band top with no correction for the cell's charge, so they aren't transition levels. The nearest atoms needn't all be bonded.", "host_band_edges_on_r²SCAN+rVV10's_structure_with_the_mean_potentials_aligned": {"r²SCAN+rVV10": {"valence_band_top_eV": 0.0, "conduction_band_bottom_eV": 0.74}, "HSE06": {"valence_band_top_eV": -0.17, "conduction_band_bottom_eV": 0.87}}, "host_static_permittivity_in_r²SCAN_principal_values": [13.6, 13.6, 13.6], "r²SCAN+rVV10": {"moments_and_shares": "within VASP's atomic spheres", "by_charge": {"+4": {"nearest_atoms_Å": {"As": [2.37, 2.39, 2.44, 2.44]}, "largest_move_of_a_host_atom_Å": 3.06, "the_cell's_moment_μB": 0, "highest_filled_orbital": {"eV": -0.61, "percent_on_the_guest": 0}, "lowest_empty_orbital": {"eV": 0.94, "percent_on_the_guest": 4}}, "+2": {"no_atom_moved_in_this_functional": true, "nearest_atoms_Å": {"As": [2.54, 2.55, 2.55, 2.56], "Al": [3.03, 3.08], "In": [3.13, 3.14, 3.15, 3.15]}, "largest_move_of_a_host_atom_Å": 0.16, "the_cell's_moment_μB": 0, "highest_filled_orbital": {"eV": 0.03, "percent_on_the_guest": 19}, "lowest_empty_orbital": {"eV": 1.63, "percent_on_the_guest": 20}}, "0": {"nearest_atoms_Å": {"As": [2.39, 2.39], "In": [2.46, 2.83]}, "largest_move_of_a_host_atom_Å": 1.1, "the_cell's_moment_μB": 0, "highest_filled_orbital": {"eV": 0.32, "percent_on_the_guest": 17}, "lowest_empty_orbital": {"eV": 1.73, "percent_on_the_guest": 1}}}}, "HSE06": {"moments_and_shares": "Hirshfeld's and Voronoi's, in our DFT code", "by_charge": {"+4": {"no_atom_moved_in_this_functional": true, "nearest_atoms_Å": {"As": [2.37, 2.39, 2.44, 2.44]}, "largest_move_of_a_host_atom_Å": 3.06, "the_cell's_moment_μB": 0, "highest_filled_orbital": {"eV": -0.66, "percent_on_the_guest": 1}, "lowest_empty_orbital": {"eV": 1.25, "percent_on_the_guest": 3}}, "+2": {"nearest_atoms_Å": {"As": [2.54, 2.54, 2.55, 2.56], "Al": [3.05, 3.09], "In": [3.13, 3.14, 3.14, 3.15]}, "largest_move_of_a_host_atom_Å": 0.16, "the_cell's_moment_μB": 0, "highest_filled_orbital": {"eV": 0.05, "percent_on_the_guest": 14}, "lowest_empty_orbital": {"eV": 2.01, "percent_on_the_guest": 21}}}}, "DD-RSH-CAM": {"moments_and_shares": "Hirshfeld's and Voronoi's, in our DFT code", "by_charge": {"+4": {"nearest_atoms_Å": {"As": [2.37, 2.38, 2.43, 2.43]}, "largest_move_of_a_host_atom_Å": 3.06, "the_cell's_moment_μB": 0, "highest_filled_orbital": {"eV": -0.65, "percent_on_the_guest": 1}, "lowest_empty_orbital": {"eV": 1.3, "percent_on_the_guest": 3}}, "+2": {"nearest_atoms_Å": {"As": [2.54, 2.54, 2.55, 2.55], "Al": [3.05, 3.09], "In": [3.14, 3.15, 3.15, 3.15]}, "largest_move_of_a_host_atom_Å": 0.16, "the_cell's_moment_μB": 0, "highest_filled_orbital": {"eV": 0.04, "percent_on_the_guest": 14}, "lowest_empty_orbital": {"eV": 2.07, "percent_on_the_guest": 21}}, "0": {"nearest_atoms_Å": {"As": [2.39, 2.39], "In": [2.47, 2.82]}, "largest_move_of_a_host_atom_Å": 1.12, "the_cell's_moment_μB": 0, "highest_filled_orbital": {"eV": 0.33, "percent_on_the_guest": 21}, "lowest_empty_orbital": {"eV": 2.11, "percent_on_the_guest": 2}}}}}, "structure": {"host": {"relaxed_in": "r²SCAN+rVV10", "relaxed_by": "our DFT code", "cell": {"a": 5.973}, "sites": [["In", "3c", 0, 0.5, 0.5], ["Al", "1a", 0, 0, 0], ["As", "4e", 0.2392, 0.2392, 0.2392]], "starting_structure": "an ordered model of a disordered alloy, made by putting other elements into a structure from the Materials Project or the Crystallography Open Database and relaxing it with the learned potential PET-OMat"}, "defect_in_r²SCAN+rVV10": {"supercell_vectors_Å": [[-5.973, -5.973, 5.973], [-5.973, 5.973, 5.973], [-5.973, 0.0, -11.945]], "the_16_nearest_atoms_from_the_guest_by_charge_Å": {"+4": [["As", 1.32, 1.38, 1.41], ["As", 1.35, -1.4, -1.38], ["As", -1.5, 1.34, -1.37], ["As", -1.52, -1.36, 1.34], ["Al", -3.17, 0.02, -0.03], ["In", -0.19, -2.89, -2.9], ["In", 2.9, 2.95, -0.01], ["In", 2.9, 0.03, -2.97], ["In", 2.9, -2.99, 0.07], ["In", 2.92, -0.06, 2.97], ["In", -0.12, 2.94, 2.98], ["In", -0.04, -3.05, 3.05], ["In", -0.06, 3.05, -3.08], ["In", -3.07, -3.16, -0.06], ["In", -3.09, 3.15, 0.03], ["In", -3.1, 0.02, 3.16]], "+2": [["As", -1.44, -1.54, -1.43], ["As", 1.44, -1.53, 1.45], ["As", -1.43, 1.56, 1.43], ["As", 1.44, 1.56, -1.43], ["Al", 0.0, -3.03, 0.02], ["Al", 0.0, 3.08, 0.0], ["In", -0.01, 0.03, -3.13], ["In", 0.01, 0.03, 3.14], ["In", 3.15, 0.01, 0.0], ["In", -3.15, 0.0, 0.0], ["As", 1.42, -4.42, -1.43], ["As", -1.42, -4.44, 1.44], ["As", -1.45, 4.44, -1.43], ["As", 1.45, 4.44, 1.44], ["As", 1.45, -1.56, -4.58], ["As", 4.57, 1.6, 1.48]], "0": [["As", 2.13, -0.62, -0.89], ["As", -0.75, -0.64, 2.18], ["In", 0.65, 2.3, 0.59], ["In", -1.85, 0.93, -1.92], ["Al", 0.74, -1.93, -2.43], ["In", -2.49, -1.99, 0.71], ["As", -0.77, -3.21, -0.91], ["As", -0.98, 3.34, -1.14], ["As", -0.68, -0.45, -3.82], ["As", -3.86, -0.43, -0.89], ["Al", 0.73, -1.89, 3.68], ["In", 3.73, -1.92, 0.72], ["In", -2.12, 1.2, 3.53], ["In", 3.57, 1.21, -2.21], ["As", 2.28, 3.07, 2.37], ["As", 2.14, -3.3, 2.26]]}}}, "notes": {"on all the methods": ["Charges from +4 to −2 were calculated, in a supercell of 48 atoms whose images lie 10.3 Å apart. There, at one mean-value k-point, away from Γ, VASP relaxed 133 defect structures with PBEsol, and then, with r²SCAN+rVV10, the best at each charge that the defect held. A relaxation stops, often at its first step in the second functional, once it is predicted to gain under 4 meV more in the first or 8 meV in the second (16 after its first step), and that gain is counted. One that runs out of steps may have up to 50 meV left. The size correction (after Kumagai and Oba) uses a static permittivity of 13.6. Of the structures in PBEsol, 60 began from random places, at charges of +4, +3, +2, +1 and 0, and six of these came to no usable end. Where PBEsol left other forms near the best there, the lowest few were relaxed in r²SCAN+rVV10 too. Last, 13 in PBEsol began from the best structure of a nearby charge. That stage found no clearly lower state that is counted. Since the first supercell's size can decide between close structures, one more of them, at a charge of 0, was relaxed in r²SCAN+rVV10 in a larger one too. No clearly lower state came of that.", "That near the valence-band top, and at so high a charge, (+4/+2) may not lie in the gap at all, given the error of the correction for the cell's size.", "Only its likeliest places and some random ones were calculated, so a lower one may have been missed.", "A guest that takes a host atom's site, and leaves that atom between the others, can count as this defect too, but the search often misses such forms. The values aren't compared with those of the two as separate defects, which may cost less.", "At a charge of +4 it has in effect taken one Al's site in the first supercell, so the atom without a site is the host's.", "Only the nearest neighbours are listed, so longer bonds may be left out.", "Every value leaves out spin–orbit coupling, which in r²SCAN+rVV10 narrows the host's gap by 0.10 eV (14%).", "The host was relaxed with its symmetry kept. On a coarser k-mesh that both codes took, VASP's gap with the supercell's PAW files differs from our DFT code's in HSE06 by −0.013 eV (−1.3%), and in DD-RSH-CAM by −0.074 eV (−6.4%). The conduction-band bottom is set by our DFT code's gap, so depths below it from VASP's cells would change by as much against VASP's own.", "DD-RSH-CAM's share of exact exchange comes from the electronic permittivity in r²SCAN, and wasn't made self-consistent. Fitted to the screening in the random-phase approximation on r²SCAN's bands, its inverse range is 1.17 Å⁻¹.", "The search can still miss a lower structure. In 91 settled defects of a random sample, twelve further random starting structures at each charge that they held lowered the least energy at some Fermi level by over 0.1 eV in 11, in r²SCAN's first supercell. The median of those falls was 0.4 eV (17% of the gap), and the largest 1.9 eV. Counting unstable charges too, 27 of 424 states fell by over 0.1 eV. This record's values include no such further random structures.", "To scale any error here, 0.1 eV is 9.6% of this crystal's gap in HSE06. The tests and other runs of ours that the methods' notes cite mostly used earlier builds of the programs."], "on r²SCAN+rVV10": ["Aligned by the mean electrostatic potential, HSE06's valence-band top lies 0.17 eV below r²SCAN+rVV10's, and its conduction-band bottom 0.13 eV above r²SCAN+rVV10's, whose gap is 0.74 eV with the supercell's settings. Unless it is said below, a deep level stays put while those edges move, so its depth changes by that edge's shift.", "With r²SCAN+rVV10, VASP also relaxed the states that are stable or nearly so in a larger supercell, of 96 atoms whose images lie 14.6 Å apart, and corrected them likewise. That changed their energies by −0.05 eV at +4, −0.07 eV at +3, −0.09 eV at +2, −0.08 eV at +1 and +0.03 eV at 0. In that cell they and the perfect crystal were last relaxed with four k-points in place of one, which by itself changed their energies by up to 0.10 eV. The results include those changes, while the structures and the relaxation that follows a capture are the first cell's. Any other charge takes the change of the nearest one that was repeated. Counting from the valence-band top, the first cell alone gave (+4/+2) at 0.21 eV; (+2/0) at 0.90 eV.", "The level (+4/+2) takes more than one electron at once (negative U), and there the charge +3 lies 0.26 eV higher. The level (+2/0) takes more than one electron at once, but there the charge +1 lies 0.06 eV higher by a hydrogen-like estimate, so near that a negative U isn't shown.", "At a charge of +2, it has 4 As at 2.55 Å and 2 Al at 3.03 to 3.08 Å. At a charge of +4, it has 4 As at 2.37 to 2.44 Å, and one Al atom has moved 3.1 Å away from it. At a charge of 0, it has 2 As at 2.39 Å and 2 In at 2.46 to 2.83 Å, and one In atom has moved 1.1 Å away from it.", "At a charge of +4 the defect can capture an electron from the conduction-band bottom, which frees 0.59 eV. The atoms then move, by 1.9 amu^½ Å in mass-weighted distance, and give 0.04 eV to phonons, so the emission peaks at 0.55 eV. They relax too little within the cell for the phonons' energy to be told from noise, but by a classical estimate the band is 0.11 eV wide at half its height at 300 K. As it came, that energy is 21 meV, for a Huang–Rhys factor of 1.9, which is only for information. The two states' parabolas cross 1.9 eV up, which is the classical barrier to capture without light. Any error in HSE06's gap passes into these energies. This capture is at the level (+4/+3), 0.44 eV above the valence-band top and 0.59 eV below the conduction-band bottom. That isn't among the levels above, since the state at a charge of +3 misses being stable by 0.26 eV where it comes nearest. In that state, with one unpaired electron, it has 4 As at 2.39 to 2.45 Å, and one Al atom has moved 3.1 Å away from it. With so little relaxation the barrier can't be told from noise either. In our tests of an earlier version of this method in GaN, emission peaks were 0.15 to 0.9 eV too low, or 4 to 26% of its gap.", "With the Fermi level at the valence-band top, the formation energy is 6.71 eV at a charge of −2. By these runs that charge is never stable, and in a larger cell the defect may not keep it.", "The size correction reaches 2.3 eV in the first supercell, so the energy at a charge of +4 is less sure.", "The chemical potentials rest on energies at 0 K in r²SCAN+rVV10, by our DFT code, of the elements, the host and any competing phases, each relaxed within its symmetry and searched for lower magnetic states in small cells. Those phases were picked from lists of known and predicted crystals by earlier calculations and learned potentials' estimates, so one may have been missed. Unmeasured cells that seem to be only the host with a little of the guest weren't counted."], "on HSE06": ["Our DFT code then relaxed the perfect cell and seven of the defect's structures in HSE06, on the same lattice but without dispersion forces. The perfect cell's atoms hardly moved. The valence-band top and the gap of 1.04 eV are HSE06's by our DFT code for the crystal's own cell, whose atoms were relaxed likewise, but on a k-mesh and with its symmetry kept. That hardly changed the gap.", "At each structure's end our DFT code searched for a lower electronic state, with the net spin free. The atoms were held in that search, so it can miss a state that is lower only once they have moved. For the states that count it found none more than 0.03 eV lower.", "With r²SCAN+rVV10, VASP also relaxed the states that are stable or nearly so in a larger supercell, of 96 atoms whose images lie 14.6 Å apart, and corrected them likewise. That changed their energies by −0.05 eV at +4, −0.07 eV at +3, −0.09 eV at +2, −0.08 eV at +1 and +0.03 eV at 0. In that cell they and the perfect crystal were last relaxed with four k-points in place of one, which by itself changed their energies by up to 0.10 eV. HSE06 wasn't run in that cell, and its energies at those charges are given the same changes. Any other charge takes the change of the nearest one that was repeated.", "As the Fermi level rises through the gap, the defect's charge goes from +4 to +2, then +1, then 0. (+4/+2) lies 0.20 eV above the valence-band top and 0.84 eV below the conduction-band bottom. It takes more than one electron at once (negative U), and there the charge +3 lies 0.26 eV higher. (+2/+1) is shallow: no deeper state of its electron was found, and a hydrogen-like model with a calculated band mass of 0.076 free-electron masses binds it by roughly 0.022 eV. (+1/0) is shallow: no deeper state of its electron was found, and a hydrogen-like model with a calculated band mass of 0.076 free-electron masses binds it by under 0.01 eV. No negative state was found to be stable in the gap (though the crossing (+2/−1) lies only 0.23 eV inside the conduction band).", "Counting from the valence-band top, the study from r²SCAN+rVV10's energies, in the same gap, has (+4/+2) at 0.18 eV; (+2/0) at 0.96 eV.", "At a charge of +2, it has 4 As at 2.55 Å and 2 Al at 3.05 to 3.09 Å. At a charge of +4, it has 4 As at 2.37 to 2.44 Å, and one Al atom has moved 3.1 Å away from it.", "At a charge of 0 it can rearrange, but the best such structure that was found misses being stable by 0.03 eV where it comes nearest: it has 2 As at 2.39 Å and 2 In at 2.46 to 2.82 Å, and one In atom has moved 1.1 Å away from it.", "The defect's own relaxation in HSE06 gained 0.00 eV at +4, 0.01 eV at +3, 0.01 eV at +2, 0.01 eV at +1, 0.01 eV at 0, 0.02 eV at −1 and 0.01 eV at −2.", "The following capture's numbers are only for information, and aren't settled, since one of its two states isn't counted as stable. At a charge of +4 the defect can capture an electron from the conduction-band bottom, which frees 0.58 eV. The atoms then move, by 1.8 amu^½ Å in mass-weighted distance, and give 0.06 eV to phonons, so the emission peaks at 0.52 eV. They relax too little within the cell for the phonons' energy to be told from noise, but by a classical estimate the band is 0.13 eV wide at half its height at 300 K. As it came, that energy is 22 meV, for a Huang–Rhys factor of 2.6, which is only for information. The two states' parabolas cross 1.2 eV up, which is the classical barrier to capture without light. Any error in HSE06's gap passes into these energies. This capture is at the level (+4/+3), 0.46 eV above the valence-band top and 0.58 eV below the conduction-band bottom. That isn't among the levels above, since the state at a charge of +3 misses being stable by 0.26 eV where it comes nearest. In that state, with one unpaired electron, it has 4 As at 2.39 to 2.45 Å, and one Al atom has moved 3.1 Å away from it.", "A shallow level's depth isn't the hybrid's own, since the model takes the mass and permittivity that the study in r²SCAN used."], "on DD-RSH-CAM": ["Our DFT code then relaxed the perfect cell and seven of the defect's structures in DD-RSH-CAM, on the same lattice but without dispersion forces. The perfect cell's atoms hardly moved. The valence-band top and the gap of 1.15 eV are DD-RSH-CAM's by our DFT code for the crystal's own cell, whose atoms were relaxed likewise, but on a k-mesh and with its symmetry kept. That hardly changed the gap. DD-RSH-CAM's share of exact exchange falls from 100% at short range to 9% at long range, which is the inverse of the crystal's electronic permittivity, and is half way between at 0.4 Å.", "At each structure's end our DFT code searched for a lower electronic state, with the net spin free. The atoms were held in that search, so it can miss a state that is lower only once they have moved. For the states that count it found none more than 0.03 eV lower.", "With r²SCAN+rVV10, VASP also relaxed the states that are stable or nearly so in a larger supercell, of 96 atoms whose images lie 14.6 Å apart, and corrected them likewise. That changed their energies by −0.05 eV at +4, −0.07 eV at +3, −0.09 eV at +2, −0.08 eV at +1 and +0.03 eV at 0. In that cell they and the perfect crystal were last relaxed with four k-points in place of one, which by itself changed their energies by up to 0.10 eV. DD-RSH-CAM wasn't run in that cell, and its energies at those charges are given the same changes. Any other charge takes the change of the nearest one that was repeated.", "As the Fermi level rises through the gap, the defect's charge goes from +4 to +2, then 0. (+4/+2) lies 0.21 eV above the valence-band top and 0.94 eV below the conduction-band bottom. It takes more than one electron at once (negative U), and there the charge +3 lies 0.25 eV higher. (+2/0) lies 1.12 eV above the valence-band top and 0.04 eV below the conduction-band bottom. It takes more than one electron at once, but there the charge +1 lies 0.01 eV higher by a hydrogen-like estimate, so near that a negative U isn't shown. No negative state was found to be stable in the gap.", "Counting from the valence-band top, the study from r²SCAN+rVV10's energies, in HSE06's gap of 1.0 eV, has (+4/+2) at 0.18 eV; (+2/0) at 0.96 eV. That puts (+4/+2) 0.86 eV and (+2/0) 0.08 eV below HSE06's conduction-band bottom.", "At a charge of +2, it has 4 As at 2.55 Å and 2 Al at 3.05 to 3.09 Å. At a charge of +4, it has 4 As at 2.37 to 2.43 Å, and one Al atom has moved 3.1 Å away from it. At a charge of 0, it has 2 As at 2.39 Å and 2 In at 2.47 to 2.82 Å, and one In atom has moved 1.1 Å away from it.", "The defect's own relaxation in DD-RSH-CAM gained 0.01 eV at +4, 0.01 eV at +3, 0.01 eV at +2, 0.01 eV at +1, 0.01 eV at 0, 0.01 eV at −1 and 0.01 eV at −2.", "The following capture's numbers are only for information, and aren't settled, since one of its two states isn't counted as stable. At a charge of +4 the defect can capture an electron from the conduction-band bottom, which frees 0.69 eV. The atoms then move, by 1.8 amu^½ Å in mass-weighted distance, and give 0.06 eV to phonons, so the emission peaks at 0.64 eV. They relax too little within the cell for the phonons' energy to be told from noise, but by a classical estimate the band is 0.13 eV wide at half its height at 300 K. As it came, that energy is 22 meV, for a Huang–Rhys factor of 2.6, which is only for information. The two states' parabolas cross 1.8 eV up, which is the classical barrier to capture without light. Any error in DD-RSH-CAM's gap passes into these energies. This capture is at the level (+4/+3), 0.46 eV above the valence-band top and 0.69 eV below the conduction-band bottom. That isn't among the levels above, since the state at a charge of +3 misses being stable by 0.25 eV where it comes nearest. In that state, with one unpaired electron, it has 4 As at 2.38 to 2.45 Å, and one Al atom has moved 3.0 Å away from it."]}, "run_times": ["HSE06 single point, with a search for lower states, in our DFT code, 2 runs (48 to 49 atoms): 138 to 293 s each on 8 vCPUs (AMD EPYC, Intel Xeon).", "HSE06 relaxation, with a search for lower states, in our DFT code, 8 runs (48 to 49 atoms): 60 to 472 s each on 8 vCPUs (AMD EPYC, Intel Xeon).", "HSE06 band edges of the host in our DFT code (8 atoms): 7 s on 16 vCPUs (AMD EPYC).", "HSE06 relaxation of the host's own cell in our DFT code (8 atoms): 22 s on 8 vCPUs (Intel Xeon).", "HSE06 band edges of the host in our DFT code (8 atoms): 18 s on 8 vCPUs (AMD EPYC).", "DD-RSH-CAM single point, with a search for lower states, in our DFT code, 2 runs (48 to 49 atoms): 179 to 458 s each on 8 vCPUs (AMD EPYC, Intel Xeon).", "DD-RSH-CAM relaxation, with a search for lower states, in our DFT code, 8 runs (48 to 49 atoms): 82 to 846 s each on 8 vCPUs (AMD EPYC, Intel Xeon).", "DD-RSH-CAM band edges of the host in our DFT code (8 atoms): 8 s on 16 vCPUs (AMD EPYC).", "DD-RSH-CAM relaxation of the host's own cell in our DFT code (8 atoms): 57 s on 8 vCPUs (Intel Xeon).", "DD-RSH-CAM band edges of the host in our DFT code (8 atoms): 63 s on 8 vCPUs (Intel Xeon).", "HSE06 single point of a reference in our DFT code (2 atoms): 7 s on 8 vCPUs (AMD EPYC).", "r²SCAN+rVV10 single point, with a search for lower states, in our DFT code, 4 runs (48 to 49 atoms): 31 to 102 s each on 8 vCPUs (AMD EPYC, Intel Xeon).", "r²SCAN+rVV10 single point of a reference in our DFT code (2 atoms): 3 s on 8 vCPUs (AMD EPYC).", "G₀W₀ of the host in our DFT code (8 atoms): 101 s on 16 vCPUs (Intel Xeon).", "G₀W₀ of a doped supercell in our DFT code, 3 runs (49 atoms): 99 to 302 s each on 16 vCPUs (Intel Xeon)."]}